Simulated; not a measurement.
{"series": "A molecule breaks one of a surface atom's bonds (the etchant: H₂O; the surface: β-Si₃N₄(0001) with 6.0 NH₂ and 6.0 NH per nm²; the site: 1; the bond: to *NH (a back bond); the atom's end groups: (OH); the atom's bonds to the solid: 3)", "what_changes": "the proton's relay", "about": "These values are gathered from the members' own records, and the series may have further members that aren't given here. A pair of members is compared in the methods that have both. The methods disagree on it if two put it in opposite orders, each by more than any stated margin, and it's otherwise too close to tell if one is within that margin. Signs are counted likewise. A percentage is null where the mean size is within the margin. Agreement between methods doesn't show that they're right.", "quantities": [{"quantity": "the barrier from the lowest earlier minimum on the surface to the saddle, in eV"}, {"quantity": "the largest rise on the whole way from the reactants to the products, any desorption included, in eV"}, {"quantity": "the saddle's energy from the gas, in eV"}, {"quantity": "the adsorption energy, in eV", "methods_and_checks": [{"for": ["H₂O", "a group of the surface", "none"], "about": "Plane-wave PAW DFT on slabs in VASP 6.6.1, with no zero-point terms. A learned potential proposed the structures, r²SCAN+rVV10 converged them, and any other method is a single point on those. Where 17 saddles from the same search were set against experiments, mostly for small molecules on silicon and metals, r²SCAN+rVV10's energy from the gas was off by 0.38 eV on average (70% of their mean size), and too low in 16. Against seven measured activation energies of eliminations from silanes, halodisilanes and germanes in the gas, r²SCAN+rVV10 with zero-point terms was off by 0.18 eV on average (8%), and missed our mark on the changes between like reactions (0.28 eV off, or about 100% of their mean size). On those molecules ωB97M-V (7%) and CCSD(T) (5%) met our marks. The highest step of one atom's removal didn't predict the measured activation energies of eight whole etches of Si and SiO₂, and missed our mark. Three of those, all by halogens or their atoms, had a stage for which no path to a stable product was found, and the other five were off by 0.8 eV on average (about 80%). These checks, and any counts of repeated searches, are from calculations in our DFT code, another code. The quickest 26 of 28 steps that were searched afresh in both codes had the same sort of outcome, though in one a search found only a part of the path. Their r²SCAN+rVV10 barriers and other energies differed by a mean 0.018 eV (under 2%), and by at most 0.05 eV but for two reaction energies (0.13 and 0.28 eV), whose searches probably found different products. The other 2 weren't compared. RPBE has no dispersion term, so can put a state that dispersion binds, as it does a large adsorbed molecule, far too high. The methods' agreement is therefore also counted without it. A value “on a cluster” is a hybrid's on the slab, corrected to the named method on a cluster that is cut from it, and so isn't independent of that hybrid's."}, {"for": ["NH₃"], "about": "Plane-wave PAW DFT on slabs in VASP 6.6.1, with no zero-point terms. A learned potential proposed the structures, r²SCAN+rVV10 converged them, and any other method is a single point on those. Where 17 saddles from the same search were set against experiments, mostly for small molecules on silicon and metals, r²SCAN+rVV10's energy from the gas was off by 0.38 eV on average (70% of their mean size), and too low in 16. Against seven measured activation energies of eliminations from silanes, halodisilanes and germanes in the gas, r²SCAN+rVV10 with zero-point terms was off by 0.18 eV on average (8%), and missed our mark on the changes between like reactions (0.28 eV off, or about 100% of their mean size). On those molecules ωB97M-V (7%) and CCSD(T) (5%) met our marks. The highest step of one atom's removal didn't predict the measured activation energies of eight whole etches of Si and SiO₂, and missed our mark. Three of those, all by halogens or their atoms, had a stage for which no path to a stable product was found, and the other five were off by 0.8 eV on average (about 80%). These checks, and any counts of repeated searches, are from calculations in our DFT code, another code. The quickest 26 of 28 steps that were searched afresh in both codes had the same sort of outcome, though in one a search found only a part of the path. Their r²SCAN+rVV10 barriers and other energies differed by a mean 0.018 eV (under 2%), and by at most 0.05 eV but for two reaction energies (0.13 and 0.28 eV), whose searches probably found different products. The other 2 weren't compared. RPBE has no dispersion term, so can put a state that dispersion binds, as it does a large adsorbed molecule, far too high. The methods' agreement is therefore also counted without it."}], "members": [{"member": "H₂O", "note": "Its own record lists a doubt. The bond may stay as a dative one, so this is an addition across it.", "r²SCAN+rVV10": -1.14, "CCSD(T) on a cluster": -1.0, "HSE06-D3(BJ)": -1.03, "rev-vdW-DF2": -1.01, "RPBE": -0.32, "ωB97M-V on a cluster": -1.02}, {"member": "NH₃", "note": "Its own record lists a doubt. The bond may stay as a dative one, so this is an addition across it.", "r²SCAN+rVV10": -0.96, "HSE06-D3(BJ)": -0.91, "rev-vdW-DF2": -0.87, "RPBE": -0.31}, {"member": "a group of the surface", "note": "Its own record lists a doubt. The bond may stay as a dative one, so this is an addition across it.", "r²SCAN+rVV10": -0.56, "CCSD(T) on a cluster": -0.51, "HSE06-D3(BJ)": -0.53, "rev-vdW-DF2": -0.53, "RPBE": -0.25, "ωB97M-V on a cluster": -0.52}, {"member": "none", "note": "Its own record lists a doubt. The bond may stay as a dative one, so this is an addition across it.", "r²SCAN+rVV10": -0.56, "CCSD(T) on a cluster": -0.51, "HSE06-D3(BJ)": -0.53, "rev-vdW-DF2": -0.53, "RPBE": -0.25, "ωB97M-V on a cluster": -0.52}], "agreement": {"margin": 0.03, "all methods but CCSD(T) on a cluster and RPBE and ωB97M-V on a cluster": {"on_each_member's_sign": {"agree": 4, "disagree": 0}, "on_each_pair's_order": {"agree": 5, "disagree": 0, "too_close_to_tell": 1}}, "all methods": {"on_each_member's_sign": {"agree": 4, "disagree": 0}, "on_each_pair's_order": {"agree": 4, "disagree": 0, "too_close_to_tell": 2}}, "HSE06-D3(BJ) against r²SCAN+rVV10": {"on_each_member's_sign": {"agree": 4, "disagree": 0}, "on_each_pair's_order": {"agree": 5, "disagree": 0, "too_close_to_tell": 1}, "mean_difference": 0.055, "mean_absolute_difference_as_percent_of_the_mean_size": 6.8, "mean_absolute_difference_in_changes_between_members_as_percent_of_their_mean_size": 12.1}, "rev-vdW-DF2 against r²SCAN+rVV10": {"on_each_member's_sign": {"agree": 4, "disagree": 0}, "on_each_pair's_order": {"agree": 5, "disagree": 0, "too_close_to_tell": 1}, "mean_difference": 0.07, "mean_absolute_difference_as_percent_of_the_mean_size": 8.7, "mean_absolute_difference_in_changes_between_members_as_percent_of_their_mean_size": 16.8}, "RPBE against r²SCAN+rVV10": {"on_each_member's_sign": {"agree": 4, "disagree": 0}, "on_each_pair's_order": {"agree": 4, "disagree": 0, "too_close_to_tell": 2}, "mean_difference": 0.522, "mean_absolute_difference_as_percent_of_the_mean_size": 64.9, "mean_absolute_difference_in_changes_between_members_as_percent_of_their_mean_size": 87.4}, "CCSD(T) on a cluster against r²SCAN+rVV10": {"on_each_member's_sign": {"agree": 3, "disagree": 0}, "on_each_pair's_order": {"agree": 2, "disagree": 0, "too_close_to_tell": 1}, "mean_difference": 0.08, "mean_absolute_difference_as_percent_of_the_mean_size": 10.6, "mean_absolute_difference_in_changes_between_members_as_percent_of_their_mean_size": 15.5}, "ωB97M-V on a cluster against r²SCAN+rVV10": {"on_each_member's_sign": {"agree": 3, "disagree": 0}, "on_each_pair's_order": {"agree": 2, "disagree": 0, "too_close_to_tell": 1}, "mean_difference": 0.0667, "mean_absolute_difference_as_percent_of_the_mean_size": 8.8, "mean_absolute_difference_in_changes_between_members_as_percent_of_their_mean_size": 13.8}}}, {"quantity": "the reaction energy, in eV", "methods_and_checks": [{"for": ["H₂O", "a group of the surface", "none"], "about": "Plane-wave PAW DFT on slabs in VASP 6.6.1, with no zero-point terms. A learned potential proposed the structures, r²SCAN+rVV10 converged them, and any other method is a single point on those. Where 17 saddles from the same search were set against experiments, mostly for small molecules on silicon and metals, r²SCAN+rVV10's energy from the gas was off by 0.38 eV on average (70% of their mean size), and too low in 16. Against seven measured activation energies of eliminations from silanes, halodisilanes and germanes in the gas, r²SCAN+rVV10 with zero-point terms was off by 0.18 eV on average (8%), and missed our mark on the changes between like reactions (0.28 eV off, or about 100% of their mean size). On those molecules ωB97M-V (7%) and CCSD(T) (5%) met our marks. The highest step of one atom's removal didn't predict the measured activation energies of eight whole etches of Si and SiO₂, and missed our mark. Three of those, all by halogens or their atoms, had a stage for which no path to a stable product was found, and the other five were off by 0.8 eV on average (about 80%). These checks, and any counts of repeated searches, are from calculations in our DFT code, another code. The quickest 26 of 28 steps that were searched afresh in both codes had the same sort of outcome, though in one a search found only a part of the path. Their r²SCAN+rVV10 barriers and other energies differed by a mean 0.018 eV (under 2%), and by at most 0.05 eV but for two reaction energies (0.13 and 0.28 eV), whose searches probably found different products. The other 2 weren't compared. RPBE has no dispersion term, so can put a state that dispersion binds, as it does a large adsorbed molecule, far too high. The methods' agreement is therefore also counted without it. A value “on a cluster” is a hybrid's on the slab, corrected to the named method on a cluster that is cut from it, and so isn't independent of that hybrid's. A relay comes back unchanged, so it can't change this energy. Any differences here only show which forms of the surface and the product each case's search found."}, {"for": ["NH₃"], "about": "Plane-wave PAW DFT on slabs in VASP 6.6.1, with no zero-point terms. A learned potential proposed the structures, r²SCAN+rVV10 converged them, and any other method is a single point on those. Where 17 saddles from the same search were set against experiments, mostly for small molecules on silicon and metals, r²SCAN+rVV10's energy from the gas was off by 0.38 eV on average (70% of their mean size), and too low in 16. Against seven measured activation energies of eliminations from silanes, halodisilanes and germanes in the gas, r²SCAN+rVV10 with zero-point terms was off by 0.18 eV on average (8%), and missed our mark on the changes between like reactions (0.28 eV off, or about 100% of their mean size). On those molecules ωB97M-V (7%) and CCSD(T) (5%) met our marks. The highest step of one atom's removal didn't predict the measured activation energies of eight whole etches of Si and SiO₂, and missed our mark. Three of those, all by halogens or their atoms, had a stage for which no path to a stable product was found, and the other five were off by 0.8 eV on average (about 80%). These checks, and any counts of repeated searches, are from calculations in our DFT code, another code. The quickest 26 of 28 steps that were searched afresh in both codes had the same sort of outcome, though in one a search found only a part of the path. Their r²SCAN+rVV10 barriers and other energies differed by a mean 0.018 eV (under 2%), and by at most 0.05 eV but for two reaction energies (0.13 and 0.28 eV), whose searches probably found different products. The other 2 weren't compared. RPBE has no dispersion term, so can put a state that dispersion binds, as it does a large adsorbed molecule, far too high. The methods' agreement is therefore also counted without it. A relay comes back unchanged, so it can't change this energy. Any differences here only show which forms of the surface and the product each case's search found."}], "members": [{"member": "H₂O", "note": "Its own record lists a doubt. The bond may stay as a dative one, so this is an addition across it.", "r²SCAN+rVV10": 0.96, "CCSD(T) on a cluster": 1.09, "HSE06-D3(BJ)": 1.08, "rev-vdW-DF2": 0.98, "RPBE": 1.73, "ωB97M-V on a cluster": 1.05}, {"member": "NH₃", "note": "Its own record lists a doubt. The bond may stay as a dative one, so this is an addition across it. It's to the lowest product found. The path's own is +1.16 eV in r²SCAN+rVV10.", "r²SCAN+rVV10": 0.96, "HSE06-D3(BJ)": 1.08, "rev-vdW-DF2": 0.98, "RPBE": 1.73}, {"member": "a group of the surface", "note": "Its own record lists a doubt. The bond may stay as a dative one, so this is an addition across it.", "r²SCAN+rVV10": 0.96, "CCSD(T) on a cluster": 1.1, "HSE06-D3(BJ)": 1.08, "rev-vdW-DF2": 0.99, "RPBE": 1.73, "ωB97M-V on a cluster": 1.06}, {"member": "none", "note": "Its own record lists a doubt. The bond may stay as a dative one, so this is an addition across it.", "r²SCAN+rVV10": 0.96, "CCSD(T) on a cluster": 1.08, "HSE06-D3(BJ)": 1.08, "rev-vdW-DF2": 0.98, "RPBE": 1.73, "ωB97M-V on a cluster": 1.05}], "agreement": {"margin": 0.03, "all methods but CCSD(T) on a cluster and RPBE and ωB97M-V on a cluster": {"on_each_member's_sign": {"agree": 4, "disagree": 0}, "on_each_pair's_order": {"agree": 0, "disagree": 0, "too_close_to_tell": 6}}, "all methods": {"on_each_member's_sign": {"agree": 4, "disagree": 0}, "on_each_pair's_order": {"agree": 0, "disagree": 0, "too_close_to_tell": 6}}, "HSE06-D3(BJ) against r²SCAN+rVV10": {"on_each_member's_sign": {"agree": 4, "disagree": 0}, "on_each_pair's_order": {"agree": 0, "disagree": 0, "too_close_to_tell": 6}, "mean_difference": 0.12, "mean_absolute_difference_as_percent_of_the_mean_size": 12.5, "mean_absolute_difference_in_changes_between_members_as_percent_of_their_mean_size": null}, "rev-vdW-DF2 against r²SCAN+rVV10": {"on_each_member's_sign": {"agree": 4, "disagree": 0}, "on_each_pair's_order": {"agree": 0, "disagree": 0, "too_close_to_tell": 6}, "mean_difference": 0.0225, "mean_absolute_difference_as_percent_of_the_mean_size": 2.3, "mean_absolute_difference_in_changes_between_members_as_percent_of_their_mean_size": null}, "RPBE against r²SCAN+rVV10": {"on_each_member's_sign": {"agree": 4, "disagree": 0}, "on_each_pair's_order": {"agree": 0, "disagree": 0, "too_close_to_tell": 6}, "mean_difference": 0.77, "mean_absolute_difference_as_percent_of_the_mean_size": 80.2, "mean_absolute_difference_in_changes_between_members_as_percent_of_their_mean_size": null}, "CCSD(T) on a cluster against r²SCAN+rVV10": {"on_each_member's_sign": {"agree": 3, "disagree": 0}, "on_each_pair's_order": {"agree": 0, "disagree": 0, "too_close_to_tell": 3}, "mean_difference": 0.13, "mean_absolute_difference_as_percent_of_the_mean_size": 13.5, "mean_absolute_difference_in_changes_between_members_as_percent_of_their_mean_size": null}, "ωB97M-V on a cluster against r²SCAN+rVV10": {"on_each_member's_sign": {"agree": 3, "disagree": 0}, "on_each_pair's_order": {"agree": 0, "disagree": 0, "too_close_to_tell": 3}, "mean_difference": 0.0933, "mean_absolute_difference_as_percent_of_the_mean_size": 9.7, "mean_absolute_difference_in_changes_between_members_as_percent_of_their_mean_size": null}}}]}